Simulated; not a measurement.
{"formula": "Pt2ZrO6", "space_group": "P-31m", "property": "band gap under pressure", "method": {"name": "r²SCAN, from cells of slightly less and more volume with the shape and atoms relaxed, at 0 K", "program": "dft", "known_error": "In our tests of r²SCAN on nine mostly stiff crystals without moments, the gap's dE/d ln V was on average 1.0 eV from the measured one and its dE/dP 7 meV per GPa, though a soft crystal's error per GPa can be many times that."}, "notes": ["The slopes leave out spin–orbit coupling, which can change them.", "The remaining notes are on the crystal's structure and ground state.", "In our tests on compounds of Rh, Ir, Pd, Pt or Au with oxygen or a halogen, the gap in r²SCAN was typically 30 to 50% narrower than HSE06's, which may itself be too wide.", "With spin–orbit coupling a gap in r²SCAN is usually too narrow, so it needn't be nearer the real one than the gap without."], "structure": {"cell": {"a": 5.198, "c": 4.426}, "sites": [["Pt", "2c", "1/3", "2/3", 0], ["Zr", "1b", 0, 0, 0.5], ["O", "6k", 0.3406, 0, 0.2365]], "relaxed_in": "r²SCAN", "starting_structure": "a calculated one from the Alexandria database"}, "values": {"gap_slope_with_pressure_meV_per_GPa": 8.9, "gap_slope_with_log_volume_eV": -1.87, "least_direct_gap_slope_with_log_volume_eV": -1.8, "hydrostatic_bulk_modulus_GPa": 211}, "ground_state": {"method": "r²SCAN", "program": "dft", "energy_above_hull_meV_per_atom": 68, "band_gap_eV": 1.91, "band_gap_with_spin_orbit_eV": 1.74, "magnetic_order": "none"}, "notes_on_the_results": {"notes": ["With 2% less and more volume (steps of 0.02 in ln V), and the shape and atoms relaxed, the pressure changes by +4.34 and −4.08 GPa, which is a bulk modulus of 211 GPa. Each 1% of volume changes a by 0.13% and c by 0.74%.", "The r²SCAN gap changes by +37 meV when squeezed and by −38 meV when stretched, so dE/d ln V is −1.87 eV and dE/dP is 8.9 meV per GPa.", "The least direct gap changes by +36 meV when squeezed and by −37 meV when stretched, so its dE/d ln V is −1.80 eV and its dE/dP is 8.6 meV per GPa."]}, "run_times": {"this_property": ["r²SCAN relaxation in a fixed cell, 5 runs (9 atoms, 441 k-points): from 5 s (1 step) to 10 s (3 steps) on 16 vCPUs (AMD EPYC), summing to 37 s.", "r²SCAN single point with band energies, 3 runs (9 atoms, 96 k-points, bands at 50 k-points): 6 to 8 s each on 4 vCPUs (AMD EPYC), summing to 21 s.", "Together these used 11 vCPU-minutes."]}}